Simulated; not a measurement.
{"series": "a molecule that takes the H off one passivated site (at H178, a dangling bond on Si, backed by two N and one O) in a stack of Si₂N₂O on Si(001), by the molecule", "what_changes": "the molecule", "about": "These values are gathered from the members' own records, and the series may have further members that aren't given here. A pair of members is compared in the methods that have both. The methods disagree on it if two put it in opposite orders, each by more than any stated margin, and it's otherwise too close to tell if one is within that margin. Signs are counted likewise. A percentage is null where the mean size is within the margin. Agreement between methods doesn't show that they're right.", "quantities": [{"quantity": "the barrier from the start, in eV", "methods_and_checks": [{"for": ["HF"], "about": "Plane-wave PAW DFT, with waves that fade out about a cutoff of 510 eV and end at 561, the one k-point (¼, ¼, ¼) and 0.01 eV of Gaussian smearing. A learned potential proposed each route, and r²SCAN and HSE06 each relaxed its ends and its elastic band, unless a member's note says otherwise. The other hybrids are single points on HSE06's path, and the other functionals on r²SCAN's. Each member has its own lowest route, so the partner atoms can differ, as well as what the series changes. A route has a start and an end. Each is this route's own local minimum, with the reactants or the products side by side, and their lowest form can lie well under it. A site alone was relaxed once from the clean stack's structure, with no search for lower forms. Against 10 measured activation energies of H₂'s reaction with dangling bonds and of the H's loss, with zero-point terms, HSE06 was 0.35 eV off on average (16% of their size). That missed our marks, but beat predicting no change between like cases. The others' mean misses were: HISS 0.36 eV (17%), r²SCAN 0.39 eV (18%). At the Si and Ge of a channel, its barriers counted from H₂ in the gas were on average 0.33 eV too low (21%), and its energies to free an H atom 0.48 eV too high (18%). Some of the measured barriers count from H₂ dissolved in the oxide, which could move that first error by 0.1 eV (6%) either way. Those are all in Si, SiGe, SiC or SiO₂, and no other material's, passivant's or step's energy was checked."}, {"for": ["H₂", "H₂O"], "about": "Plane-wave PAW DFT, with waves that fade out about a cutoff of 510 eV and end at 561, the one k-point (¼, ¼, ¼) and 0.01 eV of Gaussian smearing. A learned potential proposed each route, and r²SCAN and HSE06 each relaxed its ends and its elastic band, unless a member's note says otherwise. The other hybrids are single points on HSE06's path, and the other functionals on r²SCAN's. Each member has its own lowest route, so the partner atoms can differ, as well as what the series changes. A route has a start and an end. Each is this route's own local minimum, with the reactants or the products side by side, and their lowest form can lie well under it. Against 10 measured activation energies of H₂'s reaction with dangling bonds and of the H's loss, with zero-point terms, HSE06 was 0.35 eV off on average (16% of their size). That missed our marks, but beat predicting no change between like cases. The others' mean misses were: HISS 0.36 eV (17%), r²SCAN 0.39 eV (18%). At the Si and Ge of a channel, its barriers counted from H₂ in the gas were on average 0.33 eV too low (21%), and its energies to free an H atom 0.48 eV too high (18%). Some of the measured barriers count from H₂ dissolved in the oxide, which could move that first error by 0.1 eV (6%) either way. Those are all in Si, SiGe, SiC or SiO₂, and no other material's, passivant's or step's energy was checked."}], "members": [{"member": "HF", "note": "In r²SCAN another route's end, with the products placed otherwise, lies 0.24 eV under this one's, so the barrier from there is that much higher.", "HSE06": 1.51, "HISS": 1.64, "r²SCAN": 1.42, "r²SCAN+rVV10": 1.42, "RPBE": 1.34}, {"member": "H₂", "HSE06": 2.01, "HISS": 2.18, "r²SCAN": 1.94, "r²SCAN+rVV10": 1.92, "RPBE": 1.88}, {"member": "H₂O", "HSE06": 1.71, "HISS": 1.87, "r²SCAN": 1.64, "r²SCAN+rVV10": 1.64, "RPBE": 1.56}], "agreement": {"margin": 0.05, "all methods": {"on_each_member's_sign": {"agree": 3, "disagree": 0}, "on_each_pair's_order": {"agree": 3, "disagree": 0}}, "HISS against HSE06": {"on_each_member's_sign": {"agree": 3, "disagree": 0}, "on_each_pair's_order": {"agree": 3, "disagree": 0}, "mean_difference": 0.153, "mean_absolute_difference_as_percent_of_the_mean_size": 8.8, "mean_absolute_difference_in_changes_between_members_as_percent_of_their_mean_size": 8.0}, "r²SCAN against HSE06": {"on_each_member's_sign": {"agree": 3, "disagree": 0}, "on_each_pair's_order": {"agree": 3, "disagree": 0}, "mean_difference": -0.0767, "mean_absolute_difference_as_percent_of_the_mean_size": 4.4, "mean_absolute_difference_in_changes_between_members_as_percent_of_their_mean_size": 4.0}, "r²SCAN+rVV10 against HSE06": {"on_each_member's_sign": {"agree": 3, "disagree": 0}, "on_each_pair's_order": {"agree": 3, "disagree": 0}, "mean_difference": -0.0833, "mean_absolute_difference_as_percent_of_the_mean_size": 4.8, "mean_absolute_difference_in_changes_between_members_as_percent_of_their_mean_size": 4.0}, "RPBE against HSE06": {"on_each_member's_sign": {"agree": 3, "disagree": 0}, "on_each_pair's_order": {"agree": 3, "disagree": 0}, "mean_difference": -0.15, "mean_absolute_difference_as_percent_of_the_mean_size": 8.6, "mean_absolute_difference_in_changes_between_members_as_percent_of_their_mean_size": 8.0}}}, {"quantity": "the reverse barrier, in eV", "methods_and_checks": [{"for": ["HF"], "about": "Plane-wave PAW DFT, with waves that fade out about a cutoff of 510 eV and end at 561, the one k-point (¼, ¼, ¼) and 0.01 eV of Gaussian smearing. A learned potential proposed each route, and r²SCAN and HSE06 each relaxed its ends and its elastic band, unless a member's note says otherwise. The other hybrids are single points on HSE06's path, and the other functionals on r²SCAN's. Each member has its own lowest route, so the partner atoms can differ, as well as what the series changes. A route has a start and an end. Each is this route's own local minimum, with the reactants or the products side by side, and their lowest form can lie well under it. A site alone was relaxed once from the clean stack's structure, with no search for lower forms. Against 10 measured activation energies of H₂'s reaction with dangling bonds and of the H's loss, with zero-point terms, HSE06 was 0.35 eV off on average (16% of their size). That missed our marks, but beat predicting no change between like cases. The others' mean misses were: HISS 0.36 eV (17%), r²SCAN 0.39 eV (18%). At the Si and Ge of a channel, its barriers counted from H₂ in the gas were on average 0.33 eV too low (21%), and its energies to free an H atom 0.48 eV too high (18%). Some of the measured barriers count from H₂ dissolved in the oxide, which could move that first error by 0.1 eV (6%) either way. Those are all in Si, SiGe, SiC or SiO₂, and no other material's, passivant's or step's energy was checked."}, {"for": ["H₂", "H₂O"], "about": "Plane-wave PAW DFT, with waves that fade out about a cutoff of 510 eV and end at 561, the one k-point (¼, ¼, ¼) and 0.01 eV of Gaussian smearing. A learned potential proposed each route, and r²SCAN and HSE06 each relaxed its ends and its elastic band, unless a member's note says otherwise. The other hybrids are single points on HSE06's path, and the other functionals on r²SCAN's. Each member has its own lowest route, so the partner atoms can differ, as well as what the series changes. A route has a start and an end. Each is this route's own local minimum, with the reactants or the products side by side, and their lowest form can lie well under it. Against 10 measured activation energies of H₂'s reaction with dangling bonds and of the H's loss, with zero-point terms, HSE06 was 0.35 eV off on average (16% of their size). That missed our marks, but beat predicting no change between like cases. The others' mean misses were: HISS 0.36 eV (17%), r²SCAN 0.39 eV (18%). At the Si and Ge of a channel, its barriers counted from H₂ in the gas were on average 0.33 eV too low (21%), and its energies to free an H atom 0.48 eV too high (18%). Some of the measured barriers count from H₂ dissolved in the oxide, which could move that first error by 0.1 eV (6%) either way. Those are all in Si, SiGe, SiC or SiO₂, and no other material's, passivant's or step's energy was checked."}], "members": [{"member": "HF", "note": "In r²SCAN another route's end, with the products placed otherwise, lies 0.24 eV under this one's, so the barrier from there is that much higher.", "HSE06": 1.88, "HISS": 2.06, "r²SCAN": 1.85, "r²SCAN+rVV10": 1.83, "RPBE": 1.68}, {"member": "H₂", "HSE06": 2.58, "HISS": 2.74, "r²SCAN": 2.55, "r²SCAN+rVV10": 2.55, "RPBE": 2.51}, {"member": "H₂O", "HSE06": 1.79, "HISS": 2.0, "r²SCAN": 1.76, "r²SCAN+rVV10": 1.74, "RPBE": 1.58}], "agreement": {"margin": 0.05, "all methods": {"on_each_member's_sign": {"agree": 3, "disagree": 0}, "on_each_pair's_order": {"agree": 3, "disagree": 0}}, "HISS against HSE06": {"on_each_member's_sign": {"agree": 3, "disagree": 0}, "on_each_pair's_order": {"agree": 3, "disagree": 0}, "mean_difference": 0.183, "mean_absolute_difference_as_percent_of_the_mean_size": 8.8, "mean_absolute_difference_in_changes_between_members_as_percent_of_their_mean_size": 6.3}, "r²SCAN against HSE06": {"on_each_member's_sign": {"agree": 3, "disagree": 0}, "on_each_pair's_order": {"agree": 3, "disagree": 0}, "mean_difference": -0.03, "mean_absolute_difference_as_percent_of_the_mean_size": 1.4, "mean_absolute_difference_in_changes_between_members_as_percent_of_their_mean_size": 0.0}, "r²SCAN+rVV10 against HSE06": {"on_each_member's_sign": {"agree": 3, "disagree": 0}, "on_each_pair's_order": {"agree": 3, "disagree": 0}, "mean_difference": -0.0433, "mean_absolute_difference_as_percent_of_the_mean_size": 2.1, "mean_absolute_difference_in_changes_between_members_as_percent_of_their_mean_size": 2.5}, "RPBE against HSE06": {"on_each_member's_sign": {"agree": 3, "disagree": 0}, "on_each_pair's_order": {"agree": 3, "disagree": 0}, "mean_difference": -0.16, "mean_absolute_difference_as_percent_of_the_mean_size": 7.7, "mean_absolute_difference_in_changes_between_members_as_percent_of_their_mean_size": 17.7}}}, {"quantity": "the reaction energy, in eV", "methods_and_checks": [{"for": ["HF"], "about": "Plane-wave PAW DFT, with waves that fade out about a cutoff of 510 eV and end at 561, the one k-point (¼, ¼, ¼) and 0.01 eV of Gaussian smearing. A learned potential proposed each route, and r²SCAN and HSE06 each relaxed its ends and its elastic band, unless a member's note says otherwise. The other hybrids are single points on HSE06's path, and the other functionals on r²SCAN's. Each member has its own lowest route, so the partner atoms can differ, as well as what the series changes. A route has a start and an end. Each is this route's own local minimum, with the reactants or the products side by side, and their lowest form can lie well under it. A site alone was relaxed once from the clean stack's structure, with no search for lower forms. Against 10 measured activation energies of H₂'s reaction with dangling bonds and of the H's loss, with zero-point terms, HSE06 was 0.35 eV off on average (16% of their size). That missed our marks, but beat predicting no change between like cases. The others' mean misses were: HISS 0.36 eV (17%), r²SCAN 0.39 eV (18%). At the Si and Ge of a channel, its barriers counted from H₂ in the gas were on average 0.33 eV too low (21%), and its energies to free an H atom 0.48 eV too high (18%). Some of the measured barriers count from H₂ dissolved in the oxide, which could move that first error by 0.1 eV (6%) either way. Those are all in Si, SiGe, SiC or SiO₂, and no other material's, passivant's or step's energy was checked."}, {"for": ["H₂", "H₂O"], "about": "Plane-wave PAW DFT, with waves that fade out about a cutoff of 510 eV and end at 561, the one k-point (¼, ¼, ¼) and 0.01 eV of Gaussian smearing. A learned potential proposed each route, and r²SCAN and HSE06 each relaxed its ends and its elastic band, unless a member's note says otherwise. The other hybrids are single points on HSE06's path, and the other functionals on r²SCAN's. Each member has its own lowest route, so the partner atoms can differ, as well as what the series changes. A route has a start and an end. Each is this route's own local minimum, with the reactants or the products side by side, and their lowest form can lie well under it. Against 10 measured activation energies of H₂'s reaction with dangling bonds and of the H's loss, with zero-point terms, HSE06 was 0.35 eV off on average (16% of their size). That missed our marks, but beat predicting no change between like cases. The others' mean misses were: HISS 0.36 eV (17%), r²SCAN 0.39 eV (18%). At the Si and Ge of a channel, its barriers counted from H₂ in the gas were on average 0.33 eV too low (21%), and its energies to free an H atom 0.48 eV too high (18%). Some of the measured barriers count from H₂ dissolved in the oxide, which could move that first error by 0.1 eV (6%) either way. Those are all in Si, SiGe, SiC or SiO₂, and no other material's, passivant's or step's energy was checked."}], "members": [{"member": "HF", "note": "In r²SCAN another route's end, with the products placed otherwise, lies 0.24 eV under this one's, so the barrier from there is that much higher.", "HSE06": -0.38, "HISS": -0.42, "r²SCAN": -0.43, "r²SCAN+rVV10": -0.41, "RPBE": -0.34}, {"member": "H₂", "HSE06": -0.58, "HISS": -0.56, "r²SCAN": -0.62, "r²SCAN+rVV10": -0.63, "RPBE": -0.63}, {"member": "H₂O", "HSE06": -0.08, "HISS": -0.13, "r²SCAN": -0.12, "r²SCAN+rVV10": -0.11, "RPBE": -0.02}], "agreement": {"margin": 0.05, "all methods": {"on_each_member's_sign": {"agree": 2, "disagree": 0, "too_close_to_tell": 1}, "on_each_pair's_order": {"agree": 3, "disagree": 0}}, "HISS against HSE06": {"on_each_member's_sign": {"agree": 3, "disagree": 0}, "on_each_pair's_order": {"agree": 3, "disagree": 0}, "mean_difference": -0.0233, "mean_absolute_difference_as_percent_of_the_mean_size": 10.6, "mean_absolute_difference_in_changes_between_members_as_percent_of_their_mean_size": 14.0}, "r²SCAN against HSE06": {"on_each_member's_sign": {"agree": 3, "disagree": 0}, "on_each_pair's_order": {"agree": 3, "disagree": 0}, "mean_difference": -0.0433, "mean_absolute_difference_as_percent_of_the_mean_size": 12.5, "mean_absolute_difference_in_changes_between_members_as_percent_of_their_mean_size": 2.0}, "r²SCAN+rVV10 against HSE06": {"on_each_member's_sign": {"agree": 3, "disagree": 0}, "on_each_pair's_order": {"agree": 3, "disagree": 0}, "mean_difference": -0.0367, "mean_absolute_difference_as_percent_of_the_mean_size": 10.6, "mean_absolute_difference_in_changes_between_members_as_percent_of_their_mean_size": 4.0}, "RPBE against HSE06": {"on_each_member's_sign": {"agree": 2, "disagree": 0, "too_close_to_tell": 1}, "on_each_pair's_order": {"agree": 3, "disagree": 0}, "mean_difference": 0.0167, "mean_absolute_difference_as_percent_of_the_mean_size": 14.4, "mean_absolute_difference_in_changes_between_members_as_percent_of_their_mean_size": 22.0}}}, {"quantity": "the top's height over the separated reactants, with the site neutral, any molecule in the gas and any carrier at the band edge of Si, in eV", "methods_and_checks": [{"for": ["HF"], "about": "Plane-wave PAW DFT, with waves that fade out about a cutoff of 510 eV and end at 561, the one k-point (¼, ¼, ¼) and 0.01 eV of Gaussian smearing. A learned potential proposed each route, and r²SCAN and HSE06 each relaxed its ends and its elastic band, unless a member's note says otherwise. The other hybrids are single points on HSE06's path, and the other functionals on r²SCAN's. Each member has its own lowest route, so the partner atoms can differ, as well as what the series changes. A route has a start and an end. Each is this route's own local minimum, with the reactants or the products side by side, and their lowest form can lie well under it. A site alone was relaxed once from the clean stack's structure, with no search for lower forms. Against 10 measured activation energies of H₂'s reaction with dangling bonds and of the H's loss, with zero-point terms, HSE06 was 0.35 eV off on average (16% of their size). That missed our marks, but beat predicting no change between like cases. The others' mean misses were: HISS 0.36 eV (17%), r²SCAN 0.39 eV (18%). At the Si and Ge of a channel, its barriers counted from H₂ in the gas were on average 0.33 eV too low (21%), and its energies to free an H atom 0.48 eV too high (18%). Some of the measured barriers count from H₂ dissolved in the oxide, which could move that first error by 0.1 eV (6%) either way. Those are all in Si, SiGe, SiC or SiO₂, and no other material's, passivant's or step's energy was checked."}, {"for": ["H₂", "H₂O"], "about": "Plane-wave PAW DFT, with waves that fade out about a cutoff of 510 eV and end at 561, the one k-point (¼, ¼, ¼) and 0.01 eV of Gaussian smearing. A learned potential proposed each route, and r²SCAN and HSE06 each relaxed its ends and its elastic band, unless a member's note says otherwise. The other hybrids are single points on HSE06's path, and the other functionals on r²SCAN's. Each member has its own lowest route, so the partner atoms can differ, as well as what the series changes. A route has a start and an end. Each is this route's own local minimum, with the reactants or the products side by side, and their lowest form can lie well under it. Against 10 measured activation energies of H₂'s reaction with dangling bonds and of the H's loss, with zero-point terms, HSE06 was 0.35 eV off on average (16% of their size). That missed our marks, but beat predicting no change between like cases. The others' mean misses were: HISS 0.36 eV (17%), r²SCAN 0.39 eV (18%). At the Si and Ge of a channel, its barriers counted from H₂ in the gas were on average 0.33 eV too low (21%), and its energies to free an H atom 0.48 eV too high (18%). Some of the measured barriers count from H₂ dissolved in the oxide, which could move that first error by 0.1 eV (6%) either way. Those are all in Si, SiGe, SiC or SiO₂, and no other material's, passivant's or step's energy was checked."}], "members": [{"member": "HF", "note": "In r²SCAN another route's end, with the products placed otherwise, lies 0.24 eV under this one's, so the barrier from there is that much higher.", "HSE06": 1.64, "HISS": 1.68, "r²SCAN": 1.33, "r²SCAN+rVV10": 1.14, "RPBE": 1.9}, {"member": "H₂", "HSE06": 2.85, "HISS": 2.96, "r²SCAN": 2.73, "r²SCAN+rVV10": 2.62, "RPBE": 3.05}, {"member": "H₂O", "HSE06": 2.0, "HISS": 2.06, "r²SCAN": 1.67, "r²SCAN+rVV10": 1.42, "RPBE": 2.4}], "agreement": {"margin": 0.05, "all methods": {"on_each_member's_sign": {"agree": 3, "disagree": 0}, "on_each_pair's_order": {"agree": 3, "disagree": 0}}, "HISS against HSE06": {"on_each_member's_sign": {"agree": 3, "disagree": 0}, "on_each_pair's_order": {"agree": 3, "disagree": 0}, "mean_difference": 0.07, "mean_absolute_difference_as_percent_of_the_mean_size": 3.2, "mean_absolute_difference_in_changes_between_members_as_percent_of_their_mean_size": 5.8}, "r²SCAN against HSE06": {"on_each_member's_sign": {"agree": 3, "disagree": 0}, "on_each_pair's_order": {"agree": 3, "disagree": 0}, "mean_difference": -0.253, "mean_absolute_difference_as_percent_of_the_mean_size": 11.7, "mean_absolute_difference_in_changes_between_members_as_percent_of_their_mean_size": 17.4}, "r²SCAN+rVV10 against HSE06": {"on_each_member's_sign": {"agree": 3, "disagree": 0}, "on_each_pair's_order": {"agree": 3, "disagree": 0}, "mean_difference": -0.437, "mean_absolute_difference_as_percent_of_the_mean_size": 20.2, "mean_absolute_difference_in_changes_between_members_as_percent_of_their_mean_size": 28.9}, "RPBE against HSE06": {"on_each_member's_sign": {"agree": 3, "disagree": 0}, "on_each_pair's_order": {"agree": 3, "disagree": 0}, "mean_difference": 0.287, "mean_absolute_difference_as_percent_of_the_mean_size": 13.3, "mean_absolute_difference_in_changes_between_members_as_percent_of_their_mean_size": 16.5}}}]}